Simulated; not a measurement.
{"formula": "CsMnUS4", "space_group": "P2_1/m", "property": "band gap", "method": {"name": "HSE06, without phonons or spin–orbit coupling", "program": "dft", "known_error": "In our tests HSE06 and r²SCAN disagreed on which magnets are half-metals, as on Co₂MnSi and Co₂FeSi, and we have no test of one spin's gap against measurement."}, "notes": ["HSE06 exaggerates a metal's splitting of the spins, and can make a half-metal of one that really has no such gap, or no moments.", "The calculation keeps the crystal's symmetry, so it could miss a gap that needs orbitals or charges to order, or atoms to pair.", "The remaining notes are on the crystal's structure and ground state.", "A partly filled 5f shell has several states in r²SCAN, and a calculation can end in one that is up to 0.1 eV per atom above the lowest, with another gap and another ranking of the magnetic orders.", "The ground state's moments on uranium are the spins alone, without the orbital moments that spin–orbit coupling brings. The real moments on uranium, and their order, may be quite different, or they may vanish.", "r²SCAN puts the filled 5f levels of uranium too high and the empty ones too low, which can close a gap, and then makes its magnetic order unreliable.", "Without a U, r²SCAN+rVV10 can turn an insulating sulfide or selenide with moments into a metal, as r²SCAN did GaV₄S₈ in our tests, though most such metals had no gap in HSE06 either.", "r²SCAN+rVV10 can give a metal moments that are too large, or that the real one lacks, and can choose the wrong order."], "caution": "The crystal's structure or ground state is in some doubt; see the notes after the results.", "structure": {"cell": {"a": 6.493, "b": 6.364, "c": 9.442, "beta": 109.63}, "sites": [["Cs", "2e", 0.251, 0.25, 0.4466], ["Mn", "2e", 0.7202, 0.25, 0.8345], ["U", "2e", 0.2621, 0.25, 0.9481], ["S", "2e", 0.9359, 0.25, 0.6887], ["S", "2e", 0.9515, 0.25, 0.0758], ["S", "4f", 0.4733, 0.5118, 0.8086]], "relaxed_in": "r²SCAN+rVV10", "starting_structure": "a calculated one from the Alexandria database"}, "values": {"band_gap_eV": 0.0, "gap_of_one_spin_eV": 3.31}, "ground_state": {"method": "r²SCAN+rVV10", "program": "dft", "energy_above_hull_meV_per_atom": 51, "band_gap_eV": 0.0, "band_gap_with_spin_orbit_eV": 0.0, "magnetic_order": "ferromagnetic", "kind_of_order_is_decided_in_this_method": false}, "notes_on_the_results": {"notes": ["It is a half-metal in HSE06: the minority spin has a gap of 3.31 eV, with the Fermi level about 1.1 eV above the gap's lower edge.", "In r²SCAN+rVV10 it is a half-metal too.", "The remaining notes are on the crystal's structure and ground state.", "The magnetic order is undecided, since the lowest states are too close to rank with confidence.", "Spin–orbit coupling takes the ground state's density of states at the Fermi level from 0.33 to 0.43 per eV per atom."]}, "run_times": {"this_property": ["HSE06 single point with band energies (14 atoms, 36 k-points, bands at 10 k-points, spin-polarised): 26 min on 16 vCPUs (Intel Xeon).", "HSE06 single point with band energies (14 atoms, 36 k-points, bands at 10 k-points, spin-polarised): 13 min on 32 vCPUs (Intel Xeon).", "PBEsol+U single point, 2 runs (14 atoms, 12 k-points, spin-polarised): 39 to 50 s each on 4 vCPUs (Intel Xeon).", "PBEsol+U search for the lowest filling of the orbitals (14 atoms, 12 k-points, spin-polarised, light settings): 19 min on 4 vCPUs (Intel Xeon).", "Together these used 15 vCPU-hours."]}}